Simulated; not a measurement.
{"formula": "Sr3Po2Se", "space_group": "P-3m1", "property": "refractive index and optical absorption", "method": {"name": "r²SCAN+rVV10 by independent particles, moved to HSE06's gap, without excitons, local fields, phonons or spin–orbit coupling", "program": "dft", "known_error": "In our tests on 54 crystals with direct gaps over 1.2 eV, it missed the refractive index measured below the gap by 3% on average, while Abbe numbers were about a quarter too high, and absorption near the edge was often only half the measured."}, "notes": ["If p, d or f levels of Po form a band edge, spin–orbit coupling mixes them, which can shrink the spread between polarisations.", "The onsets share the error of HSE06's gap. We have no test against measurement on compounds of Po or At, and in our tests on 56 of Tl, Pb or Bi, HSE06 without spin–orbit coupling missed the measured gap by 0.5 eV on average, and was usually too wide.", "The remaining notes are on the crystal's structure and ground state.", "Nearly all the compounds of Po from which the hull is built are copies of like elements' compounds, so a missing competing phase is likelier than usual.", "Without spin–orbit coupling, the gap in r²SCAN+rVV10 of a compound of Pb, Bi or Po can be far wider than the real one, as it is in PbTe and Bi₂Te₃.", "With spin–orbit coupling a gap in r²SCAN+rVV10 is usually too narrow, so it needn't be nearer the real one than the gap without."], "caution": "Some of these results are doubtful; see the notes after them.", "structure": {"cell": {"a": 4.672, "c": 11.507}, "sites": [["Sr", "1a", 0, 0, 0], ["Sr", "2d", "1/3", "2/3", 0.3511], ["Po", "2d", "1/3", "2/3", 0.8247], ["Se", "1b", 0, 0, 0.5]], "relaxed_in": "r²SCAN+rVV10", "starting_structure": "a guess, made by putting other elements into another crystal's structure, with its cell estimated from like compounds, by learned potentials and a fit to DFT's volumes"}, "values": {"refractive_index_at_long_wavelengths": 2.44, "electronic_permittivity": 5.96, "refractive_index_at_589_nm": 2.69, "refractive_index_at_589_nm_by_polarisation": {"across c": 2.69, "along c": 2.68}, "birefringence_at_long_wavelengths": 0.007, "birefringence_at_589_nm": 0.008, "abbe_number": null, "onset_of_direct_absorption_at_1_per_μm_eV": 2.63, "onset_above_band_gap_eV": 0.47, "onset_of_direct_absorption_at_10_per_μm_eV": 2.98, "direct_absorption_at_589_nm_per_μm": 0, "efficiency_of_an_ideal_solar_cell_0.5_μm_thick_by_direct_absorption_percent": 8.8}, "ground_state": {"method": "r²SCAN+rVV10", "program": "dft", "energy_above_hull_meV_per_atom": 26, "magnetic_order": "none"}, "notes_on_the_results": {"notes": ["Every transition is moved up by 0.13 eV, which makes the least direct gap 2.49 eV, as in HSE06. The band gap in HSE06 is 2.16 eV, and without phonons nothing is absorbed between the two.", "The transition across r²SCAN+rVV10's least direct gap, at Γ, is allowed: its Kane energy 2|p|²/m is 5.60 eV, as a mean over polarisations (8.4 across c and 0.00 along c). That is summed over the 2 transitions within about 0.03 eV of the lowest.", "Some polarisation reaches 1 per μm at 2.56 eV, and at 2.83 eV all of them do, a spread of 0.28 eV. By axis, it is first reached at 2.56 eV across c and 2.83 eV along c.", "Up to 9 eV, the mean ε₂, smoothed by 0.1 eV, has a peak of 8.9 at 5.4 eV.", "The mean index rises by 0.2973 from 656 to 486 nm, for an Abbe number of 5.7, which doesn't count, since the crystal absorbs at or near those wavelengths.", "Sunlight (AM1.5G) offers 11.4 mA/cm² above the band gap of 2.16 eV, of which a film 500 nm thick on a mirror, with no reflection at its front, absorbs 5.2 by direct transitions. With only the radiative loss of a perfect absorber with that gap, a film's efficiency would be 8.8%. With so indirect a gap a real film also absorbs with a phonon's help, as silicon does, and could be far more efficient.", "Spin–orbit coupling, which is left out, narrows the least direct gap by 0.77 eV, and may move the onsets by as much. The absorption at 589 nm could then be much stronger. A solar cell's efficiency could be far from this one."]}, "run_times": {"this_property": ["HSE06 single point with band energies (6 atoms, 50 k-points, bands at 1 k-point): 21 s on 16 vCPUs (Intel Xeon).", "r²SCAN+rVV10 single point with independent-particle optics, 2 runs (6 atoms, 72 k-points): 20 s (1 k-point for the optics, 28 empty bands) and 6.5 min (53 empty bands, k·p interpolation between the k-points) on 4 vCPUs (Intel Xeon).", "Together these used 33 vCPU-minutes."]}}